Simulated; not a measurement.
{"formula": "Pd5Zn4In", "space_group": "P4/mmm", "property": "optical response and colour of a metal", "method": {"name": "r²SCAN", "program": "dft", "known_error": "In our tests on 21 metals, its reflectance near 633 nm missed the measured one by 4 percentage points in the median, but by 19 to 28 in copper, TiN and AuAl₂, and in an earlier test by 38 in VN."}, "notes": ["The spectrum is that of independent particles, without local fields or spin–orbit coupling. The free electrons' damping isn't calculated, but taken as 0.1 eV. The transitions between bands are smeared by 0.1 eV, and their lifetimes, which would smooth peaks and dips, are left out.", "A reflectance is a flat surface's at normal incidence, and the colour is that of its mirror reflection in daylight. They and ε are means over polarisations. The film is free-standing and has that mean ε, and the sunlight is AM1.5G. The sphere is far smaller than the wavelength, and a value for a range is a mean over photon energy.", "The lowest plasmon is taken as the first energy at which ε₁ rises through zero with an ε₂ under 2, or under 5 if that zero is sharp. The strongest peak of energy loss can lie far higher. Over 8 eV ε₁ often grazes zero, so the plasmon can be many eV wide, and another zero could have counted. Its energy hasn't been tested against measurement."], "values": {"unscreened_plasma_energy_of_free_electrons_eV": 6.5, "least_unscreened_plasma_energy_over_polarisations_eV": 5.94, "polarisation_of_plasmon_and_onset": "across c", "lowest_plasmon_eV": 11.94, "interband_onset_eV": null, "reflectance_percent": {"450 nm": 41, "550 nm": 54, "633 nm": 67, "650 nm": 70}, "permittivity_at_633_nm": {"ε1": -8.3, "ε2": 7.0}, "interband_ε2": {"0.5 eV": 54, "0.75 eV": 31, "1 eV": 21, "1.25 eV": 13, "1.5 eV": 9.0, "2 eV": 6.5, "3 eV": 7.8, "5 eV": 7.2}, "plasmonic_quality_−ε1/ε2_at_633_nm": 1.2, "colour_CIELAB": {"L*": 79, "a*": 6, "b*": 14, "C*": 16}, "sunlight_absorbed_by_an_opaque_piece_percent": 29, "daylight_through_a_10_nm_film_percent": 48, "width_of_hyperbolic_range_eV": 0.0, "absorption_of_a_small_sphere_in_water_um2_per_um3": {"400 to 700 nm": 31, "700 to 1350 nm": 3.5}, "mean_interband_ε2_from_800_to_2500_nm": 23}, "structure": {"cell": {"a": 3.049, "c": 15.723}, "sites": [["Pd", "1a", 0, 0, 0], ["Pd", "2g", 0, 0, 0.1898], ["Pd", "2g", 0, 0, 0.3822], ["Zn", "2h", 0.5, 0.5, 0.0953], ["Zn", "2h", 0.5, 0.5, 0.2864], ["In", "1d", 0.5, 0.5, 0.5]], "relaxed_in": "r²SCAN", "starting_structure": "a calculated one from the Alexandria database"}, "ground_state": {"method": "r²SCAN", "program": "dft", "energy_above_hull_meV_per_atom": 15, "magnetic_order": "none"}, "notes_on_the_results": {"notes": ["The free electrons' plasma energy is 6.50 eV (6.8 across c and 5.9 along c). The plasmon is given for light polarised across c, where the crystal conducts best. That polarisation's ε₁ first rises through zero at 3.63 eV, but with an ε₂ of 5.9 that is too damped to count as a plasmon. The lowest zero that is sharp, or has little loss, is the plasmon at 11.94 eV.", "Up to 8 eV, the mean ε₂ of the transitions between bands has local peaks of 8.3 at 3.2 eV and 8.4 at 4.7 eV. For light polarised across c, the ε₂ of the transitions between bands is already over 1 at 0.3 eV, the lowest energy that is looked at, so no onset is given. A clear window, in which it stays under 1 just above the plasmon, is looked for only where the plasmon lies under 5 eV.", "At 633 nm, by axis, ε is −6.8 + 6.9i across c and −11 + 7.3i along c. Depending on the polarisation, it reflects 64% across c and 75% along c, a contrast of 11 points.", "Between 0.5 and 5 eV, a small sphere of it in water absorbs with its most prominent peak at 4.04 eV, where its cross-section for each volume is 49 μm² per μm³ and ε is −0.65 + 6.6i for the polarisation that absorbs most. By 5 eV that cross-section has risen further, to 65. The sphere's plasmon needs ε₁ near −3.5 and a small ε₂.", "From 5.82 eV to 6.42 eV, ε₁ is negative for one polarisation and positive for another, and that is the widest of several such stretches. But to count as hyperbolic it has to be larger in size than ε₂ in both, and no such range is 0.05 eV wide. Within that stretch it comes nearest at 5.96 eV, where ε is 0.13 + 5.3i across c and −0.17 + 5.4i along c."]}, "run_times": {"this_property": ["r²SCAN single point with independent-particle optics (10 atoms, 392 k-points, 151 bands, k·p interpolation between the k-points): 2.7 min on 4 vCPUs (AMD EPYC)."]}}